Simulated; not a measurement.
{"formula": "Hf2ON2", "space_group": "C2/m", "property": "orbital make-up of the electronic states", "method": {"name": "r²SCAN, with Löwdin's projections of the states", "program": "our DFT code", "known_error": "In our tests on 61 crystals, our DFT code and VASP agreed within 0.05 eV on a centre and 1 point on a share nine times in ten, but another choice of orbitals often changes a share by 10 to 60% of itself, and typically moves a centre by 0.1 eV, or by 0.3 for an early metal's d and 0.7 for a metal's p."}, "notes": ["Our DFT code projects the states on free atoms' orbitals, made orthogonal by Löwdin's method, and our own script averages over energy, so counts and shares are approximate.", "A shell's centre is the mean energy of the middle 80% of its filled states, over all its element's atoms, and its marks are the means around their 10% and 90% points. Its count includes its share of the bonds, so a formally empty shell has one too.", "What a shell has below the lowest energy that is counted, as in the 2s bands of N, O and F, is left out, so its count can be short.", "Energies are from the valence-band top, and states are counted down to −12 eV. A shell may have gaps between its marks, so its centre is a mean and needn't be a level. Weight in a distant band can pull a mark far out, and the centre too.", "The shares of the highest filled and the lowest empty state are means over any states that are degenerate with them. Those within 0.3 eV can differ, since a flatter band nearby can outweigh that state.", "The rest of the states lies in shells that aren't named, such as most elements' outer s, or in no orbital, as between the atoms. Most metals' empty p shells aren't projected on, so their neighbours' counts and shares take in part of that weight.", "These states are calculated without spin–orbit coupling, which would split Hf 5d.", "The remaining notes are on the crystal's structure and ground state.", "The gap in r²SCAN is typically 20 to 30% too narrow, by our tests."], "values": {"filled_shells": {"Hf 5d": {"electrons_per_atom": 1.9, "centre_eV": -3.34, "lower_mark_eV": -5.0, "upper_mark_eV": -1.4}, "O 2p": {"electrons_per_atom": 4.9, "centre_eV": -3.78, "lower_mark_eV": -5.2, "upper_mark_eV": -1.7}, "N 2p": {"electrons_per_atom": 4.2, "centre_eV": -2.28, "lower_mark_eV": -4.4, "upper_mark_eV": -0.6}}, "shares_within_0.3_eV_of_the_valence_band_top_percent": {"N 2p": 85, "Hf 5d": 6, "O 2p": 4, "the rest": 4}, "shares_within_0.3_eV_of_the_conduction_band_bottom_percent": {"Hf 5d": 79, "N 2p": 16, "O 2p": 3, "the rest": 3}, "shares_of_the_highest_filled_state_percent": {"N 2p": 86, "Hf 5d": 7, "O 2p": 3, "the rest": 4}, "shares_of_the_lowest_empty_state_percent": {"Hf 5d": 83, "N 2p": 12, "O 2p": 2, "the rest": 3}}, "structure": {"cell": {"a": 10.433, "b": 4.249, "c": 6.736, "beta": 115.42}, "sites": [["Hf", "4i", 0.0228, 0, 0.28], ["Hf", "4i", 0.3267, 0, 0.9079], ["O", "4i", 0.1384, 0, 0.6175], ["N", "4i", 0.1588, 0, 0.0505], ["N", "4i", 0.4712, 0, 0.7721]], "relaxed_in": "r²SCAN", "starting_structure": "a calculated one from the Alexandria database"}, "ground_state": {"method": "r²SCAN", "program": "our DFT code", "energy_above_hull_meV_per_atom": 78, "magnetic_order": "none"}, "notes_on_the_results": {"notes": ["The remaining notes are on the crystal's structure and ground state.", "The crystal lies 78 meV per atom above another structure of this formula, one from the Materials Project in space group P1."]}, "run_times": {"this_property": ["Our DFT code, r²SCAN single point with density of states (10 atoms, 196 k-points, 1,764-point k-mesh for the density of states): 29 s on 16 vCPUs (AMD EPYC)."]}}